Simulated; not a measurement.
{"formula": "TiVCu4Al2", "space_group": "P4/mmm", "property": "relaxed structure and formation energy", "method": {"name": "r²SCAN", "program": "dft", "known_error": "On magnetic metals in our tests, it missed measured formation enthalpies by 0.08 eV per atom and volumes by 2% on average. Its competing phases and elements may have used any of our builds. Put on one zero, their energies agreed within 0.13 meV per atom in nine of ten, but about one magnetic run in fifty ended in another state."}, "notes": ["A learned potential took the relaxation's first steps, and DFT finished it. No distortion of lower symmetry was looked for, except any that an order of spins or orbitals brings, so the crystal may be unstable against one.", "The hull is built from a list of measured and predicted phases of these elements, in the same method. Most of those were relaxed by a learned potential and then loosely by DFT, which in a few left the potential's cell as it was.", "In our tests the cohesive energies of 22 transition metals missed by 0.4 eV per atom on average, and a compound carries its elements' errors in proportion.", "The states at the Fermi level are averaged over about 0.1 eV.", "A label such as Al1 counts that element's sites, in the structure's order.", "Our list of phases has no other structure of this formula, so none was compared.", "r²SCAN can give a metal moments that are too large, or that the real one lacks, and can choose the wrong order."], "caution": "Some of these results are doubtful; see the notes after them.", "structure": {"cell": {"a": 4.223, "c": 5.935}, "sites": [["Ti", "1a", 0, 0, 0], ["V", "1d", 0.5, 0.5, 0.5], ["Cu", "4i", 0, 0.5, 0.2467], ["Al", "1b", 0, 0, 0.5], ["Al", "1c", 0.5, 0.5, 0]], "relaxed_in": "r²SCAN", "before_relaxation": {"source": "a calculated one from the Open Quantum Materials Database", "space_group": "P4/mmm", "cell": {"a": 4.219, "c": 5.969}, "sites": [["Ti", "1a", 0, 0, 0], ["V", "1d", 0.5, 0.5, 0.5], ["Cu", "4i", 0, 0.5, 0.2511], ["Al", "1b", 0, 0, 0.5], ["Al", "1c", 0.5, 0.5, 0]]}}, "values": {"formation_energy_eV_per_atom": -0.223, "energy_above_hull_meV_per_atom": 59, "cohesive_energy_eV_per_atom": 4.24, "band_gap_eV": 0.0, "states_at_fermi_level_per_eV_per_atom": 0.45, "unenhanced_sommerfeld_coefficient_mJ_per_K2_per_mol_of_atoms": 1.05, "density_g_per_cm3": 6.38, "volume_Å3_per_atom": 13.23, "magnetic_order": "antiferromagnetic", "kind_of_order_is_decided_in_this_method": true, "net_moment_μB_per_formula_unit": 0.0, "dimensions_of_bonding": 3, "is_polar": false, "nearest_neighbours_Å": {"Cu–Al": 2.57, "Ti–Cu": 2.57, "V–Cu": 2.59}, "neighbours": {"Ti": "8 Cu at 2.57 Å and 6 Al (2 at 2.97 and 4 at 2.99 Å)", "V": "8 Cu at 2.59 Å and 6 Al (2 at 2.97 and 4 at 2.99 Å)", "Cu": "2 Ti at 2.57 Å, 4 Al (2 at 2.57 and 2 at 2.59 Å), 2 V at 2.59 Å and 6 Cu (1 at 2.93, 4 at 2.99 and 1 at 3.01 Å)", "Al1": "8 Cu at 2.59 Å, 2 Ti at 2.97 Å and 4 V at 2.99 Å", "Al2": "8 Cu at 2.57 Å, 2 V at 2.97 Å and 4 Ti at 2.99 Å"}, "lowest_mixture_of_other_formulas": [{"formula": "Cu2TiAl", "space_group": "Fm-3m", "share_of_atoms": 0.5, "formation_energy_eV_per_atom": -0.337, "structure_is_from": "the Materials Project"}, {"formula": "Cu3Al", "space_group": "Pmmn", "share_of_atoms": 0.333, "formation_energy_eV_per_atom": -0.199, "structure_is_from": "the Materials Project"}, {"formula": "V3Al", "space_group": "Fm-3m", "share_of_atoms": 0.167, "formation_energy_eV_per_atom": -0.278, "structure_is_from": "our own calculations"}], "energy_above_that_mixture_meV_per_atom": 59}, "notes_on_the_results": {"notes": ["The formation energy is relative to ω-Ti (lower in r²SCAN than its usual form), bcc V, fcc Cu and fcc Al.", "In its magnetic order, a distortion strains the crystal by up to 0.4%, which is averaged out in the structure that is given."]}, "run_times": {"relaxation_and_ground_state": ["The learned potential PET-OMat, first guess at the structure, which DFT may not use (8 atoms): 6 s on 4 vCPUs (Intel Xeon).", "r²SCAN single point, 9 runs: from 6 s (8 atoms, 400 k-points, light settings) to 22 s (16 atoms, 200 k-points, spin-polarised, light settings) on 4 vCPUs (AMD EPYC), summing to 2.1 min.", "r²SCAN single point, 4 runs (16 atoms, spin-polarised): from 12 s (256 k-points, light settings) to 25 s (432 k-points) on 16 vCPUs (AMD EPYC), summing to 65 s.", "r²SCAN relaxation, 3 runs (spin-polarised): from 12 s (8 atoms, 392 k-points, 5 steps) to 16 s (16 atoms, 225 k-points, 4 steps) on 16 vCPUs (AMD EPYC), summing to 40 s.", "r²SCAN single point with band energies (16 atoms, 432 k-points, bands at 188 k-points, spin-polarised): 38 s on 16 vCPUs (AMD EPYC).", "Together these used 47 vCPU-minutes."]}}